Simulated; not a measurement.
{"formula": "Ca3Mg2Sn4", "space_group": "C2/m", "property": "orbital make-up of the electronic states", "method": {"name": "r²SCAN, with Löwdin's projections of the states", "program": "our DFT code", "known_error": "In our tests on 61 crystals, our DFT code and VASP agreed within 0.05 eV on a centre and 1 point on a share nine times in ten, but another choice of orbitals often changes a share by 10 to 60% of itself, and typically moves a centre by 0.1 eV, or by 0.3 for an early metal's d and 0.7 for a metal's p."}, "notes": ["Our DFT code projects the states on free atoms' orbitals, made orthogonal by Löwdin's method, and our own script averages over energy, so counts and shares are approximate.", "A shell's centre is the mean energy of the middle 80% of its filled states, over all its element's atoms, and its marks are the means around their 10% and 90% points. Its count includes its share of the bonds, so a formally empty shell has one too.", "Energies are from the Fermi level, and states are counted down to −17 eV. A shell may have gaps between its marks, so its centre is a mean and needn't be a level. Weight in a distant band can pull a mark far out, and the centre too.", "Densities of states are of both spins, and are converged to about 5%, except beside narrow peaks and in dips. Those at the Fermi level are averaged over about 0.1 eV, so beside a steep edge they take in its tail.", "The rest of the states lies in shells that aren't named, such as most elements' outer s, or in no orbital, as between the atoms. Most metals' empty p shells aren't projected on, so their neighbours' counts and shares take in part of that weight.", "The empty d shell of Ca is projected on for the shares, and not for the counts.", "The d shell of Ca is wide enough to take in part of the neighbours' states, so its weight at the Fermi level can be too high.", "These states are calculated without spin–orbit coupling, which would split Sn 5p."], "values": {"filled_shells": {"Sn 5s": {"electrons_per_atom": 1.6, "centre_eV": -7.47, "lower_mark_eV": -9.1, "upper_mark_eV": -4.0}, "Sn 5p": {"electrons_per_atom": 3.8, "centre_eV": -2.22, "lower_mark_eV": -4.8, "upper_mark_eV": -0.8}}, "states_at_the_fermi_level_per_eV_per_atom": 0.21, "mean_states_per_eV_per_atom_in_ranges_from_the_fermi_level": {"−1.5 to 0 eV": 0.42, "−0.3 to 0 eV": 0.2, "0 to 0.3 eV": 0.24, "0 to 1.5 eV": 0.38}, "shares_at_the_fermi_level_percent": {"Sn 5p": 54, "Ca 3d": 27, "Sn 5s": 6, "the rest": 14}, "states_at_the_fermi_level_per_eV_per_atom_of_its_element": {"Ca 3d": 0.17, "Sn 5s": 0.028, "Sn 5p": 0.25}}, "structure": {"cell": {"a": 12.593, "b": 4.616, "c": 9.121, "beta": 107.09}, "sites": [["Ca", "2a", 0, 0, 0], ["Ca", "4i", 0.3896, 0, 0.2991], ["Mg", "4i", 0.3004, 0, 0.6252], ["Sn", "4i", 0.0735, 0, 0.3972], ["Sn", "4i", 0.296, 0, 0.9362]], "relaxed_in": "r²SCAN", "starting_structure": "a calculated one from the Alexandria database"}, "ground_state": {"method": "r²SCAN", "program": "our DFT code", "energy_above_hull_meV_per_atom": 43, "magnetic_order": "none"}, "notes_on_the_results": {"notes": ["Within 1.5 eV of the Fermi level the density of states, per eV and atom and averaged over about 0.1 eV, is highest (0.74) at +1.45 eV. Within 1.5 eV of the Fermi level it is lowest (0.20) at −0.15 eV."]}, "run_times": {"this_property": ["Our DFT code, r²SCAN single point with density of states, 2 runs (9 atoms, 256 k-points, 1,800-point k-mesh for the density of states): 37 to 43 s each on 16 vCPUs (AMD EPYC).", "Of these, the runs added for the analysis of the shells (methods run: r²SCAN) used 11 vCPU-minutes.", "Of these, the runs added for the analysis of the Fermi level (methods run: r²SCAN) used 9.9 vCPU-minutes.", "A calculation may also rest on runs that weren't added for it."]}}